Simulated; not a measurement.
{"material": "amorphous SiO₂/largely crystalline HfO₂ with an oxide layer of 75% Ca and 25% Zr", "family": "dipole layers between amorphous silica and largely crystalline hafnia", "design": {"dopant": "Ca", "codopant": "Zr", "share": 25}, "added_cations_1e14_per_cm2": {"Ca": 5.44, "Zr": 1.81}, "method": "Learned potentials made this structure. NEP89 quenched the two films, and PET-MAD relaxed them, and then, with every mass set to 25 u, melted the middle of the stack at 5000 K, held it at 3200 K for 4.5 ps, cooled it to 1400 K in 9 ps and then to 100 K, and relaxed it. r²SCAN at 500 eV (PAW, Γ point, dipole correction) then relaxed it for up to 12 steps, towards 0.12 eV/Å. Atoms tagged 0 stayed where the potentials put them, and those tagged 2 moved as one body. The undoped stacks' and crystalline oxides' values were calculated beforehand in the DFT code, with the same PAW files. A threshold shift is the vacuum step of a blank, which is the same stack with a layer of HfO₂, less this stack's.", "check_against_measurements": "This method missed its check: for six elements, differences between mean shifts were 0.32 V off, where 0.25 was allowed and predicting no change gives 0.44. That supports a large change's direction, and not its size. The other quantities are unchecked. No measured shift was compared for Ca. No measured shift was compared for Zr.", "limits": "There is no silicon channel, gate metal or fixed charge, and the layer was put at the interface by hand. The potentials have no explicit long-range electrostatics. PET-MAD's energies favour large dipoles more than r²SCAN's do, so it probably exaggerates differences between layers. The slab's free faces can set its gap. The melt's height is fixed by an assumed volume for each oxide, which the added thickness mostly repeats.", "note": "This is one small glass. Its step scatters from glass to glass by 0.6 to 1.2 V, depending on the layer, so only the mean of many is a prediction. A state's shares are as the DFT code divides it among the atoms, and another division would give other shares.", "zero_of_the_shifts": "The blank only adds HfO₂ to HfO₂, which should shift nothing, yet its vacuum step lies 0.26 ± 0.05 V from that of the stack with no layer, for an unknown cause. So the zero of these shifts is unsure by about that much, and those from the blank were mostly more negative than the measured ones.", "threshold_shift_of_all_cells_V": {"mean": -0.646, "standard_error": 0.07, "cells": 127, "mean_from_the_stack_with_no_layer": -0.382}, "r2SCAN": {"vacuum_step_hafnia_less_silica_eV": -1.683, "slab_gap_eV": 3.012, "highest_filled_state_shares": {"O": 0.94, "Si": 0.03, "Hf": 0.0, "Ca": 0.03, "Zr": 0.0}, "lowest_empty_state_shares": {"O": 0.38, "Si": 0.0, "Hf": 0.61, "Ca": 0.0, "Zr": 0.0}, "threshold_shift_V": 0.916, "largest_force_left_eV_per_angstrom": 0.072, "dopants": {"Ca": {"effective_coordination_number": 5.1, "oxygen_bond_angstrom": 2.363, "share_of_its_oxygens_on_Si": 0.58, "share_of_its_oxygens_on_Hf": 0.54}, "Zr": {"effective_coordination_number": 4.45, "oxygen_bond_angstrom": 2.056, "share_of_its_oxygens_on_Si": 0.4, "share_of_its_oxygens_on_Hf": 0.5}}, "Si_O_Si_bridges": 41, "oxygens_on_one_Si": 15, "O_O_bonds": 0}, "structure_from_the_learned_potentials": {"cell_angstrom": [10.5, 10.5, 29.0], "elements": "O Si Si O O Si Si O O Si O O O O O O Si Si O O O O O Si O O O O O Si O O Si Si Si O O O O O Si O Si O O Si O Si O O O O O O Si Si Si O Si O Si O O O O O Si Si Si O O O O O Hf O O O O O Hf O Hf O Hf O O O O Hf O O O O O Hf O Hf Hf O Hf O O Hf Hf O O O O Hf O O Hf O O Hf Hf O Hf Hf O Hf Hf O O O Hf O O O O Hf O Hf O O Hf Hf O O O O O O O O Ca O Ca Ca O Ca O O Ca Zr O O O Ca Zr O", "tags": "100010010110110111110011000011111010011100101100100110011100101100100111222212212121221211222221122221211212112212211212111111212112211222111111111111111111111111", "positions_angstrom": [[0.639, 3.415, 10.76], [0.858, 0.258, 6.674], [0.683, 7.931, 6.326], [0.767, 7.976, 7.956], [6.01, 0.373, 12.389], [5.648, 7.048, 6.58], [1.409, 3.101, 6.739], [2.942, 5.75, 12.811], [6.904, 7.275, 5.528], [2.92, 0.046, 10.729], [10.042, 9.578, 9.76], [8.52, 2.298, 8.201], [2.142, 9.251, 10.11], [7.983, 10.234, 11.179], [2.857, 6.079, 8.046], [2.436, 10.348, 12.33], [2.729, 7.116, 11.988], [6.349, 0.05, 10.824], [7.096, 6.349, 11.649], [10.214, 9.834, 12.42], [10.346, 3.455, 6.481], [1.143, 9.414, 5.792], [4.475, 0.151, 10.576], [9.267, 9.354, 11.151], [4.306, 6.373, 5.925], [8.108, 4.556, 6.98], [7.948, 8.412, 7.613], [8.141, 2.042, 5.728], [8.094, 4.853, 15.995], [7.658, 2.594, 9.567], [1.486, 2.306, 14.608], [2.256, 6.667, 10.47], [8.491, 6.346, 10.897], [8.178, 8.204, 5.992], [8.043, 6.346, 15.369], [1.36, 10.481, 8.197], [1.685, 6.778, 5.798], [2.37, 1.543, 10.422], [6.352, 9.394, 9.604], [1.41, 7.901, 12.582], [8.206, 0.493, 6.282], [6.148, 6.028, 7.729], [3.091, 2.404, 14.977], [6.993, 0.261, 7.377], [9.531, 5.261, 11.588], [1.206, 9.488, 12.921], [1.627, 2.932, 8.326], [8.802, 3.104, 6.805], [9.179, 7.75, 11.244], [5.395, 8.51, 7.31], [6.852, 3.969, 9.231], [8.609, 2.847, 10.875], [4.712, 5.9, 10.279], [9.749, 0.4, 6.796], [2.838, 5.842, 6.452], [1.904, 2.975, 9.884], [0.038, 2.991, 14.718], [9.43, 2.144, 15.505], [6.639, 9.308, 8.045], [1.596, 1.596, 6.106], [9.796, 3.652, 11.592], [2.412, 4.269, 6.166], [6.526, 6.622, 14.903], [6.532, 1.561, 10.063], [9.667, 7.594, 5.803], [8.064, 9.692, 5.287], [3.252, 5.696, 9.619], [0.899, 9.18, 9.047], [7.376, 5.182, 8.297], [8.37, 6.021, 9.296], [10.065, 3.347, 13.165], [3.051, 4.101, 10.014], [4.498, 6.526, 21.902], [4.168, 8.275, 23.713], [3.019, 10.026, 23.287], [6.976, 4.776, 23.666], [5.808, 4.784, 20.104], [9.421, 8.278, 23.71], [7.019, 10.029, 21.707], [2.752, 7.136, 17.614], [0.355, 1.276, 22.18], [0.106, 6.265, 18.129], [5.612, 4.775, 22.188], [0.261, 9.119, 16.946], [3.022, 3.025, 23.284], [1.724, 4.781, 23.663], [2.803, 4.803, 18.989], [7.025, 6.52, 21.705], [5.541, 9.806, 18.141], [7.01, 9.839, 19.58], [4.495, 3.026, 21.894], [4.494, 10.028, 21.902], [9.746, 6.529, 21.897], [1.723, 1.276, 23.653], [9.42, 4.781, 23.713], [1.754, 3.107, 19.521], [6.255, 1.246, 19.906], [8.275, 6.526, 23.29], [5.61, 1.278, 22.191], [9.418, 1.272, 23.708], [8.273, 3.027, 23.295], [4.123, 8.802, 15.526], [1.77, 3.03, 21.7], [9.463, 4.251, 17.476], [1.734, 6.399, 19.531], [7.025, 3.026, 21.708], [3.158, 1.451, 19.297], [9.746, 3.03, 21.904], [0.679, 1.217, 20.027], [9.9, 8.548, 15.183], [9.74, 10.026, 21.892], [6.979, 8.275, 23.658], [2.29, 8.607, 16.184], [1.77, 10.023, 21.699], [1.774, 6.525, 21.7], [6.852, 3.178, 19.36], [6.842, 6.427, 19.514], [4.164, 1.28, 23.712], [4.272, 8.204, 18.54], [3.022, 6.525, 23.288], [0.59, 4.75, 20.181], [8.249, 0.93, 16.6], [9.701, 8.088, 18.326], [6.346, 1.017, 16.353], [8.122, 4.965, 18.903], [3.945, 1.804, 13.767], [0.361, 4.78, 22.185], [1.181, 7.15, 15.362], [1.726, 8.278, 23.657], [5.562, 4.31, 13.062], [8.351, 2.595, 18.009], [8.273, 10.025, 23.289], [6.976, 1.28, 23.667], [1.962, 10.204, 19.65], [5.724, 8.252, 20.122], [4.166, 4.772, 23.707], [0.359, 8.279, 22.182], [5.608, 8.277, 22.188], [4.118, 7.922, 12.252], [8.434, 10.116, 18.183], [3.005, 8.179, 20.026], [8.426, 9.836, 15.326], [5.486, 3.032, 17.963], [2.895, 9.726, 17.893], [9.147, 6.856, 14.26], [8.172, 8.002, 19.602], [4.414, 10.042, 13.574], [1.156, 9.633, 14.531], [2.084, 5.137, 16.631], [5.014, 2.428, 11.955], [0.179, 4.429, 15.487], [0.628, 5.805, 13.609], [0.699, 3.337, 17.867], [5.768, 6.944, 17.909], [5.725, 4.326, 15.336], [5.255, 6.025, 12.222], [3.357, 1.422, 16.27], [8.538, 7.445, 16.577], [0.507, 8.482, 19.827], [6.345, 8.64, 16.099], [4.644, 1.226, 17.713], [3.503, 3.901, 15.452]]}, "structure_after_r2SCAN": {"cell_angstrom": [10.5, 10.5, 29.0], "elements": "O Si Si O O Si Si O O Si O O O O O O Si Si O O O O O Si O O O O O Si O O Si Si Si O O O O O Si O Si O O Si O Si O O O O O O Si Si Si O Si O Si O O O O O Si Si Si O O O O O Hf O O O O O Hf O Hf O Hf O O O O Hf O O O O O Hf O Hf Hf O Hf O O Hf Hf O O O O Hf O O Hf O O Hf Hf O Hf Hf O Hf Hf O O O Hf O O O O Hf O Hf O O Hf Hf O O O O O O O O Ca O Ca Ca O Ca O O Ca Zr O O O Ca Zr O", "tags": "100010010110110111110011000011111010011100101100100110011100101100100111222212212121221211222221122221211212112212211212111111212112211222111111111111111111111111", "positions_angstrom": [[0.666, 3.268, 10.781], [0.858, 0.258, 6.674], [0.683, 7.931, 6.326], [0.767, 7.976, 7.956], [5.974, 0.49, 12.393], [5.648, 7.048, 6.58], [1.409, 3.101, 6.739], [2.834, 5.715, 12.857], [6.904, 7.275, 5.528], [2.922, -0.004, 10.736], [10.043, 9.587, 9.776], [8.52, 2.298, 8.201], [2.146, 9.22, 10.092], [7.919, 10.182, 11.213], [2.857, 6.079, 8.046], [2.36, 10.324, 12.31], [2.698, 7.061, 11.998], [6.292, 0.049, 10.837], [7.135, 6.164, 11.623], [10.128, 9.757, 12.431], [10.346, 3.455, 6.481], [1.143, 9.414, 5.792], [4.481, -0.002, 10.629], [9.21, 9.312, 11.126], [4.306, 6.373, 5.925], [8.108, 4.556, 6.98], [7.948, 8.412, 7.613], [8.141, 2.042, 5.728], [7.76, 4.731, 15.726], [7.603, 2.562, 9.524], [1.207, 2.117, 14.536], [2.228, 6.623, 10.478], [8.51, 6.279, 10.853], [8.178, 8.204, 5.992], [7.807, 6.207, 15.062], [1.36, 10.481, 8.197], [1.685, 6.778, 5.798], [2.514, 1.532, 10.383], [6.355, 9.394, 9.599], [1.354, 7.867, 12.517], [8.206, 0.493, 6.282], [6.148, 6.028, 7.729], [2.827, 2.243, 14.841], [6.993, 0.261, 7.377], [9.59, 5.18, 11.464], [1.144, 9.437, 12.879], [1.627, 2.932, 8.326], [8.802, 3.104, 6.805], [9.145, 7.706, 11.198], [5.395, 8.51, 7.31], [6.852, 3.969, 9.231], [8.576, 2.767, 10.807], [4.697, 5.933, 10.333], [9.749, 0.4, 6.796], [2.838, 5.842, 6.452], [1.946, 2.944, 9.872], [-0.216, 2.858, 14.608], [9.12, 2.144, 15.48], [6.639, 9.308, 8.045], [1.596, 1.596, 6.106], [9.767, 3.555, 11.495], [2.412, 4.269, 6.166], [6.308, 6.568, 14.536], [6.469, 1.533, 10.009], [9.667, 7.594, 5.803], [8.064, 9.692, 5.287], [3.268, 5.702, 9.626], [0.899, 9.18, 9.047], [7.376, 5.182, 8.297], [8.397, 6.016, 9.25], [9.871, 3.205, 13.065], [3.063, 4.095, 10.016], [4.136, 6.209, 21.695], [3.806, 7.958, 23.506], [2.658, 9.709, 23.08], [6.615, 4.459, 23.46], [5.47, 4.47, 19.893], [9.06, 7.962, 23.503], [6.658, 9.712, 21.5], [2.433, 6.885, 17.442], [-0.006, 0.959, 21.974], [-0.222, 6.0, 17.923], [5.251, 4.458, 21.981], [0.0, 8.908, 16.802], [2.661, 2.708, 23.078], [1.363, 4.464, 23.456], [2.45, 4.524, 18.808], [6.664, 6.203, 21.498], [5.24, 9.483, 17.97], [6.695, 9.521, 19.379], [4.134, 2.709, 21.687], [4.132, 9.712, 21.695], [9.385, 6.212, 21.69], [1.362, 0.959, 23.446], [9.059, 4.464, 23.506], [1.395, 2.833, 19.315], [5.887, 0.927, 19.696], [7.914, 6.209, 23.083], [5.249, 0.961, 21.985], [9.057, 0.955, 23.502], [7.912, 2.71, 23.088], [3.92, 8.597, 15.427], [1.408, 2.713, 21.494], [9.089, 3.896, 17.172], [1.377, 6.124, 19.346], [6.664, 2.71, 21.502], [2.787, 1.182, 19.072], [9.384, 2.713, 21.698], [0.313, 0.903, 19.826], [9.729, 8.384, 14.957], [9.378, 9.709, 21.685], [6.618, 7.959, 23.452], [2.075, 8.427, 16.023], [1.408, 9.706, 21.493], [1.413, 6.209, 21.493], [6.49, 2.858, 19.15], [6.525, 6.094, 19.294], [3.803, 0.964, 23.506], [3.968, 7.883, 18.366], [2.661, 6.208, 23.081], [0.232, 4.461, 19.979], [7.93, 0.682, 16.388], [9.39, 7.803, 18.074], [6.032, 0.58, 16.118], [7.758, 4.649, 18.617], [3.708, 1.826, 13.579], [-0.001, 4.463, 21.979], [0.919, 7.012, 15.182], [1.365, 7.961, 23.45], [5.392, 4.291, 13.054], [7.982, 2.273, 17.825], [7.912, 9.708, 23.082], [6.615, 0.963, 23.461], [1.588, 9.897, 19.447], [5.403, 7.923, 19.922], [3.805, 4.455, 23.501], [-0.002, 7.963, 21.975], [5.247, 7.96, 21.982], [4.068, 7.887, 12.292], [8.069, 9.84, 17.938], [2.672, 7.881, 19.844], [8.283, 9.709, 15.074], [5.156, 2.683, 17.73], [2.662, 9.486, 17.746], [8.963, 6.701, 14.015], [7.84, 7.693, 19.338], [4.384, 10.138, 13.612], [1.05, 9.541, 14.489], [1.731, 4.926, 16.525], [4.892, 2.486, 11.841], [-0.09, 4.309, 15.332], [0.533, 5.672, 13.448], [0.344, 3.066, 17.667], [5.447, 6.602, 17.687], [5.366, 4.3, 15.302], [5.303, 6.066, 12.311], [3.132, 1.105, 15.996], [8.261, 7.291, 16.294], [0.159, 8.18, 19.632], [6.125, 8.48, 15.964], [4.298, 0.873, 17.545], [3.192, 3.702, 15.427]]}, "run_times": ["melt and quench of 2 cells with the learned potential PET-MAD, 64 runs (162 atoms): 1,955 to 5,903 s each on 4 vCPUs (AMD EPYC, Intel Xeon).", "r²SCAN relaxation, 127 runs (162 atoms): 81 to 926 s each on 16 vCPUs (AMD EPYC, Intel Xeon).", "HSE06 single point, 4 runs (162 atoms): 489 to 983 s each on 16 vCPUs (AMD EPYC, Intel Xeon)."]}